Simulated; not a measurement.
{"formula": "TlSr2SbO6", "space_group": "P2_1/c", "property": "refractive index and optical absorption", "method": {"name": "r²SCAN by independent particles, moved to HSE06's gap, without excitons, local fields, phonons or spin–orbit coupling", "program": "dft", "known_error": "In our tests on 54 crystals with direct gaps over 1.2 eV, it missed the refractive index measured below the gap by 3% on average, while Abbe numbers were about a quarter too high, and absorption near the edge was often only half the measured."}, "notes": ["If p, d or f levels of Tl and Sb form a band edge, spin–orbit coupling mixes them, which can brighten a weak or forbidden transition, though not one that parity forbids.", "The onsets share the error of HSE06's gap. In our tests on 31 oxides and halides of Zn, Cd, Ga, In, Ge, Sn or Sb, HSE06's gap was nearly always narrower than the measured one, by 0.55 eV on average.", "The remaining notes are on the crystal's structure and ground state.", "The gap in r²SCAN is typically 20 to 30% too narrow, by our tests."], "structure": {"cell": {"a": 5.797, "b": 5.889, "c": 10.044, "beta": 125.16}, "sites": [["Tl", "2a", 0, 0, 0], ["Sr", "4e", 0.2595, 0.0427, 0.7496], ["Sb", "2d", 0.5, 0, 0.5], ["O", "4e", 0.1797, 0.0289, 0.2659], ["O", "4e", 0.2652, 0.6925, 0.0423], ["O", "4e", 0.3599, 0.2246, 0.0485]], "relaxed_in": "r²SCAN", "starting_structure": "a calculated one from the Alexandria database"}, "values": {"refractive_index_at_long_wavelengths": 2.09, "electronic_permittivity": 4.36, "refractive_index_at_589_nm": 2.2, "birefringence_at_long_wavelengths": 0.005, "birefringence_at_589_nm": 0.002, "abbe_number": null, "onset_of_direct_absorption_at_1_per_μm_eV": 2.87, "onset_above_band_gap_eV": 0.46, "onset_of_direct_absorption_at_10_per_μm_eV": 3.18, "direct_absorption_at_589_nm_per_μm": 0, "efficiency_of_an_ideal_solar_cell_0.5_μm_thick_by_direct_absorption_percent": 5.7}, "ground_state": {"method": "r²SCAN", "program": "dft", "energy_above_hull_meV_per_atom": 0, "magnetic_order": "none"}, "notes_on_the_results": {"notes": ["Every transition is moved up by 0.68 eV, which makes the least direct gap 2.41 eV, as in HSE06. That is also its band gap.", "The transition across r²SCAN's least direct gap, at Γ, is forbidden or nearly so: its Kane energy 2|p|²/m is under 0.01 eV. The first transition at that point whose mean Kane energy is 1 eV or more lies 0.47 eV higher.", "Direct absorption that is under 1 per μm, but can still matter in a thick piece, begins at the least direct gap of 2.41 eV.", "The polarisations' onsets lie close together: their spread, from where one reaches 1 per μm to where all do, is 0.07 eV.", "Up to 9 eV, the mean ε₂, smoothed by 0.1 eV, has peaks of 2.7 at 4.6 eV and 3.6 at 7.0 eV.", "The mean index rises by 0.1205 from 656 to 486 nm, for an Abbe number of 9.9, which doesn't count, since the crystal absorbs at or near those wavelengths.", "Sunlight (AM1.5G) offers 7.3 mA/cm² above the band gap of 2.41 eV, of which a film 500 nm thick on a mirror, with no reflection at its front, absorbs 3.0. With only the radiative loss of a perfect absorber with that gap, a film's efficiency would be 5.7%."]}, "run_times": {"this_property": ["HSE06 single point with band energies (20 atoms, 36 k-points, bands at 6 k-points): 40 s on 16 vCPUs (Intel Xeon).", "r²SCAN single point with independent-particle optics (20 atoms, 75 k-points, 165 bands, k·p interpolation between the k-points): 96 s on 4 vCPUs (Intel Xeon).", "r²SCAN single point with independent-particle optics (20 atoms, 75 k-points, 1 k-point for the optics, 49 empty bands): 32 s on 4 vCPUs (Intel Xeon).", "Together these used 19 vCPU-minutes."]}}